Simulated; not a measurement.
{"formula": "Mg4Ta2O9", "space_group": "P-3c1", "property": "relaxed structure and ground state", "method": {"name": "r²SCAN+D4", "program": "dft", "in_general": "The crystal is relaxed with density functional theory in a plane-wave PAW code, using r²SCAN+D4, with spin. That is r²SCAN, a meta-GGA functional, with the D4 correction for dispersion forces. DFT starts from a learned potential's guess (PET-MAD or PET-OMat) where that lies near the starting structure, and from the starting structure too where the guess goes far. A few collinear magnetic orders are tried wherever a moment survives, and the relaxation keeps the starting symmetry unless such an order lowers it. All this is at 0 K, for perfectly ordered crystals, without zero-point energy, spin–orbit coupling or a Hubbard U. D4 adds an attraction between pairs of atoms, whose strength goes by their elements, their numbers of neighbours and their estimated charges, and a term for triples. For many elements the pairs' strength can change abruptly with the number of neighbours, which put steps of up to 40 meV per atom in the energies of their measured crystals as we scaled the cells. Such steps turned up with Be, Na, Mg, K, Ca, Cr, Mn, Fe, Co, Ni, Rb, Sr, Tc, Ru, Pd, In, Sn, Cs, Ba, Eu, Re, Os, Tl and Pb, though seldom with some of them. Smaller ones, of up to about 7 meV per atom, also turned up with some of the other elements, most often Mo and W."}, "notes": ["The dispersion term of r²SCAN+D4 can change abruptly with an atom's number of neighbours. As we scaled measured crystals' cells, this put steps of up to 29 meV per atom in the energies of some with Mg. We didn't check this crystal or its elements' references for such a step. One could make its cell and energy wrong."], "values": {"volume_Å3_per_atom": 10.69, "density_g_per_cm3": 6.24, "formation_energy_eV_per_atom": -3.143, "band_gap_eV": 4.86, "least_direct_gap_eV": 4.86, "magnetic_order": "none"}, "structure": {"cell": {"a": 5.145, "c": 13.996}, "sites": [["Mg", "4d", "1/3", "2/3", 0.0162], ["Mg", "4d", "1/3", "2/3", 0.3094], ["Ta", "4c", 0, 0, 0.1425], ["O", "6f", 0.2888, 0, 0.25], ["O", "12g", 0.0286, 0.3472, 0.9154]], "relaxed_in": "r²SCAN+D4", "starting_structure": "a measured one from the Crystallography Open Database", "before_relaxation": {"space_group": "P-3c1", "cell": {"a": 5.165, "c": 14.046}, "sites": [["Mg", "4d", "1/3", "2/3", 0.0164], ["Mg", "4d", "1/3", "2/3", 0.3085], ["Ta", "4c", 0, 0, 0.1426], ["O", "6f", 0.29, 0, 0.25], ["O", "12g", 0.033, 0.351, 0.914]]}}, "measured": ["Measured at an unlisted temperature: a = 5.165 Å and c = 14.046 Å (Halle and Müller-Buschbaum, Zeitschrift für anorganische und allgemeine Chemie, 1988; COD 2002422). The relaxed volume is 1.1% smaller. In the measured cell, the relaxed fractional coordinates put every atom within 0.03 Å of its measured place."], "notes_on_the_results": {"notes": ["Relaxed Mg₄Ta₂O₉: space group P-3c1, 30 atoms in the primitive cell, 10.69 Å³ per atom, 6.24 g/cm³", "Neighbours: Mg1 has 6 O (3 at 2.06 and 3 at 2.14 Å) [MgO₆ octahedron, angles 81 to 100°]. Mg2 has 6 O (3 at 2.02 and 3 at 2.19 Å) [MgO₆ octahedron, angles 79 to 104°]. Ta has 6 O (3 at 1.90 and 3 at 2.11 Å) [TaO₆ octahedron, uneven bonds, angles 75 to 103°]. O1 has 2 Mg at 2.02 Å and 2 Ta at 2.11 Å. O2 has 1 Ta at 1.90 Å and 3 Mg (1 at 2.06, 1 at 2.14 and 1 at 2.19 Å). The shortest Mg–Mg distance is 2.89 Å, Ta–Ta 3.01 Å and Mg–Ta 3.05 Å.", "Formation energy: −3.143 eV per atom, from hcp Mg (space group P6_3/mmc), bcc Ta (space group Im-3m) and O₂ molecules.", "Magnetism: no moments survive from a start with parallel spins.", "Band gap (r²SCAN+D4): 4.86 eV, direct, at Γ."]}, "run_times": {"this_calculation": ["r²SCAN+D4 single point (30 atoms, 36 k-points, spin-polarised): 23 s on 4 vCPUs (AMD EPYC).", "r²SCAN+D4 single point (30 atoms, 144 k-points): 8 s on 16 vCPUs (AMD EPYC).", "r²SCAN+D4 relaxation (30 atoms, 36 k-points, 6 steps): 22 s on 16 vCPUs (AMD EPYC).", "r²SCAN+D4 single point with band energies (30 atoms, 36 k-points, bands at 48 k-points): 8 s on 16 vCPUs (AMD EPYC).", "r²SCAN+D4 single point with band energies (30 atoms, 36 k-points, bands at 16 k-points): 11 s on 4 vCPUs (AMD EPYC).", "Together these used 12 vCPU-minutes."]}}